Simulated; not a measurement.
{"formula": "CrNiPt2", "space_group": "Pmmm", "property": "magnetocrystalline anisotropy and orbital moments", "method": {"name": "r²SCAN with spin–orbit coupling, in the projected form, by second variation, summed by tetrahedra", "program": "dft", "known_error": "On 20 ferromagnetic metals in our tests, given their measured structures and orders, it had the measured easy direction for 16 and the anisotropy constant within a factor of two for 10, but another order can reverse its sign. r²SCAN has no unique form for spins that can tilt. On 60 random magnets with small cells, in the DFT code but with smearing, older PAW data and coarser k-meshes, the spin–orbit part in its multicollinear form, which we trust less, differed from the projected form's by a median of 21%, and had the other sign for 6. In the projected form, second variation came within 10% of self-consistent runs for 56 of the 58 of those that had both."}, "notes": ["In the calculated order, spins are opposed in all of the Cr–Ni pairs at 2.72 Å and in all of the Cr–Cr pairs at 2.73 Å. The real crystal's pattern can be another.", "With so heavy an element, second variation can be a third off a self-consistent result.", "The anisotropy is for 0 K, and includes the dipolar energy. We haven't tested the orbital moments against measurements.", "The remaining notes are on the crystal's structure and ground state.", "r²SCAN puts the magnetic metals Cr, Fe and Co too low in energy beside many of their compounds, so one that has been made can seem unstable, most of all where that element is among its competing phases.", "r²SCAN can give a metal moments that are too large, or that the real one lacks, and can choose the wrong order."], "values": {"anisotropy_constant_MJ_per_m3": 6.58, "anisotropy_energy_meV_per_magnetic_atom": 1.1, "easy_axis": "c", "hard_axis": "a", "direction_is_clear_of_the_k_point_error": true, "orbital_moments_μB": {"spins along c": {"Cr": 0.07, "Ni": 0.057}, "spins along b": {"Cr": 0.04, "Ni": 0.047}}}, "structure": {"cell": {"a": 2.734, "b": 3.68, "c": 5.431}, "sites": [["Cr", "1a", 0, 0, 0], ["Ni", "1c", 0, 0, 0.5], ["Pt", "2t", 0.5, 0.5, 0.2534]], "relaxed_in": "r²SCAN", "starting_structure": "a calculated one from the Alexandria database"}, "ground_state": {"method": "r²SCAN", "program": "dft", "energy_above_hull_meV_per_atom": 22, "magnetic_order": "antiferromagnetic"}, "notes_on_the_results": {"notes": ["Spin–orbit coupling is added to the collinear state by second variation. In r²SCAN the spin moments within atomic spheres are Cr ±2.92, Ni ±0.81 μB. The magnetic atoms are taken to be those of Cr and Ni.", "The easiest direction is c. Spins along b cost 1.12 meV per magnetic atom more, and along a, the hardest, 1.83. The barrier between the first two is K = 6.58 MJ/m³, to within about 0.17 from the k-points and how they are summed.", "In meV per magnetic atom, the energy along b less that along c is made of +1.13 from spin–orbit coupling in second variation with smearing, +0.00 from removing the smearing and −0.01 from the dipolar fields between the atoms (without a sample's shape). Half the change in each element's spin–orbit energy is Cr +0.06, Ni +0.13, Pt +0.75. That splits what two elements cause together equally between them, and would add up to the first part if second order were exact.", "Orbital moments are means over a site's atoms, projected on orthogonalised (Löwdin) atomic orbitals, in second variation, and positive where parallel to the atom's spin.", "The dipolar part is summed over the spin density of the run without spin–orbit coupling. It leaves out each atom's field on itself, taking an atom to be all the points that lie nearest to it.", "In its projected form, r²SCAN sees the spin density only along the direction that is being tested, so a tilt of the spins away from that direction has no exchange field.", "The finest k-mesh has 10,368 points. The directions' energies are summed on it by tetrahedra, which have no smearing but converge more slowly with the k-mesh. The density, the spin and orbital moments and the elements' shares have a Gaussian smearing of 0.1 eV. The PAW data and the cutoff, of 627 eV, are the defaults of the DFT code."]}, "run_times": {"this_property": ["r²SCAN single point (8 atoms, 384 k-points, spin-polarised): 44 s on 4 vCPUs (Intel Xeon).", "NumPy and SciPy, dipolar sum over the spin density: 4 s on 4 vCPUs (Intel Xeon).", "r²SCAN single point with force-theorem magnetic anisotropy, continued from the converged state, 2 runs (8 atoms, 384 k-points, spin-polarised): 6.8 min (3,072-point k-mesh for the non-self-consistent bands) and 18 min (10,368-point k-mesh for the non-self-consistent bands) on 4 vCPUs (Intel Xeon).", "Together these used 1.7 vCPU-hours."]}}